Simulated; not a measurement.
{"formula": "Ba4Ge2Te5Se3", "space_group": "P1", "property": "orbital make-up of the electronic states", "method": {"name": "r²SCAN+rVV10, with Löwdin's projections of the states", "program": "our DFT code", "known_error": "In our tests on 61 crystals, our DFT code and VASP agreed within 0.05 eV on a centre and 1 point on a share nine times in ten, but another choice of orbitals often changes a share by 10 to 60% of itself, and typically moves a centre by 0.1 eV, or by 0.3 for an early metal's d and 0.7 for a metal's p."}, "notes": ["Our DFT code projects the states on free atoms' orbitals, made orthogonal by Löwdin's method, and our own script averages over energy, so counts and shares are approximate.", "A shell's centre is the mean energy of the middle 80% of its filled states, over all its element's atoms, and its marks are the means around their 10% and 90% points. Its count includes its share of the bonds, so a formally empty shell has one too.", "Energies are from the valence-band top, and states are counted down to −17 eV. A shell may have gaps between its marks, so its centre is a mean and needn't be a level. Weight in a distant band can pull a mark far out, and the centre too.", "The shares of the highest filled and the lowest empty state are means over any states that are degenerate with them. Those within 0.3 eV can differ, since a flatter band nearby can outweigh that state.", "The rest of the states lies in shells that aren't named, such as most elements' outer s, or in no orbital, as between the atoms. Most metals' empty p shells aren't projected on, so their neighbours' counts and shares take in part of that weight.", "The empty d shell of Ba is projected on for the shares, and not for the counts.", "The d shell of Ba is wide enough to take in part of the neighbours' states, so its weight in the filled states can be too high.", "These states are calculated without spin–orbit coupling, which would split Ba 5p, Se 4p and Te 5p.", "The remaining notes are on the crystal's structure and ground state.", "Without spin–orbit coupling, a narrow gap in r²SCAN+rVV10 of a compound of Sb, Te, Hg or Tl can be too wide as well as too narrow.", "With spin–orbit coupling a gap in r²SCAN+rVV10 is usually too narrow, so it needn't be nearer the real one than the gap without."], "values": {"filled_shells": {"Ba 5p": {"electrons_per_atom": 6.0, "centre_eV": -13.11, "lower_mark_eV": -13.6, "upper_mark_eV": -12.4}, "Ge 4s": {"electrons_per_atom": 1.3, "centre_eV": -9.44, "lower_mark_eV": -13.7, "upper_mark_eV": -7.0}, "Ge 4p": {"electrons_per_atom": 2.5, "centre_eV": null, "lower_mark_eV": null, "upper_mark_eV": -2.7}, "Te 5s": {"electrons_per_atom": 1.8, "centre_eV": -10.34, "lower_mark_eV": -11.7, "upper_mark_eV": -6.9}, "Te 5p": {"electrons_per_atom": 4.8, "centre_eV": -1.72, "lower_mark_eV": -4.2, "upper_mark_eV": -0.6}, "Se 4p": {"electrons_per_atom": 4.9, "centre_eV": -2.31, "lower_mark_eV": -4.6, "upper_mark_eV": -1.0}}, "shares_within_0.3_eV_of_the_valence_band_top_percent": {"Te 5p": 75, "Se 4p": 18, "Ba 5d": 2, "Ge 4p": 1, "the rest": 2}, "shares_within_0.3_eV_of_the_conduction_band_bottom_percent": {"Te 5p": 38, "Ge 4s": 25, "Ba 5d": 11, "Se 4p": 11, "Ge 4p": 3, "Te 5s": 3, "the rest": 10}, "shares_of_the_highest_filled_state_percent": {"Te 5p": 79, "Se 4p": 17, "Ba 5d": 1, "Ge 4p": 1, "the rest": 2}, "shares_of_the_lowest_empty_state_percent": {"Te 5p": 37, "Ge 4s": 26, "Se 4p": 12, "Ba 5d": 10, "Te 5s": 4, "Ge 4p": 3, "the rest": 8}}, "structure": {"cell": {"a": 7.325, "b": 7.487, "c": 9.367, "alpha": 108.38, "beta": 90.02, "gamma": 89.92}, "sites": [["Ba", "1a", 0, 0, 0], ["Ba", "1a", -0.0004, 0.9819, 0.504], ["Ba", "1a", 0.5176, 0.5382, 0.3945], ["Ba", "1a", 0.5214, 0.5242, 0.8809], ["Ge", "1a", 0.0112, 0.5478, 0.645], ["Ge", "1a", 0.5101, 0.9772, 0.2456], ["Te", "1a", 0.0059, 0.371, 0.3608], ["Te", "1a", 0.007, 0.3648, 0.8368], ["Te", "1a", 0.2432, 0.7447, 0.1836], ["Te", "1a", 0.5054, 0.1442, 0.5329], ["Te", "1a", 0.5079, 0.1592, 0.0526], ["Se", "1a", 0.2615, 0.7552, 0.7], ["Se", "1a", 0.7586, 0.7565, 0.7], ["Se", "1a", 0.7617, 0.771, 0.1908]], "relaxed_in": "r²SCAN+rVV10", "starting_structure": "a calculated one from the Materials Project"}, "ground_state": {"method": "r²SCAN+rVV10", "program": "our DFT code", "energy_above_hull_meV_per_atom": 14, "magnetic_order": "none"}, "notes_on_the_results": {"notes": ["Part of Ge 4p lies far down, among the s bands, which pull its lower mark down to −11.7 eV, and can pull its centre too, which comes out at −5.14 eV, so neither is given as a value.", "The highest energy at which Ba 5p holds most of the states is −12.46 eV, and the next band begins 0.20 eV above that."]}, "run_times": {"this_property": ["Our DFT code, r²SCAN+rVV10 single point with density of states, 2 runs (14 atoms, 48 k-points, 448-point k-mesh for the density of states): 2.8 to 3.1 min each on 16 vCPUs (AMD EPYC).", "Of these, the runs added for the analysis of the shells (methods run: r²SCAN+rVV10) used 44 vCPU-minutes.", "Of these, the runs added for the analysis of the band edges (methods run: r²SCAN+rVV10) used 49 vCPU-minutes.", "A calculation may also rest on runs that weren't added for it."]}}